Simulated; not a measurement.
{"formula": "CsBiGeI6", "space_group": "P312", "property": "refractive index and optical absorption", "method": {"name": "r²SCAN+rVV10 by independent particles, moved to HSE06's gap, without excitons, local fields, phonons or spin–orbit coupling", "program": "dft", "known_error": "In our tests on 54 crystals with direct gaps over 1.2 eV, it missed the refractive index measured below the gap by 3% on average, while Abbe numbers were about a quarter too high, and absorption near the edge was often only half the measured."}, "notes": ["If p, d or f levels of Bi and I form a band edge, spin–orbit coupling mixes them, which can brighten a weak or forbidden transition, though not one that parity forbids.", "The onsets share the error of HSE06's gap. In our tests on 56 compounds of Tl, Pb or Bi, HSE06 without spin–orbit coupling missed the measured gap by 0.5 eV on average, and was usually too wide.", "The remaining notes are on the crystal's structure and ground state.", "Without spin–orbit coupling, the gap in r²SCAN+rVV10 of a compound of Pb, Bi or Po can be far wider than the real one, as it is in PbTe and Bi₂Te₃.", "With spin–orbit coupling a gap in r²SCAN+rVV10 is usually too narrow, so it needn't be nearer the real one than the gap without."], "caution": "Some of these results are doubtful; see the notes after them.", "structure": {"cell": {"a": 7.752, "c": 8.465}, "sites": [["Cs", "1a", 0, 0, 0], ["Bi", "1d", "1/3", "2/3", 0.5], ["Ge", "1f", "2/3", "1/3", 0.5], ["I", "6l", 0.372, 0.0083, 0.7111]], "relaxed_in": "r²SCAN+rVV10", "starting_structure": "a calculated one from the Alexandria database"}, "values": {"refractive_index_at_long_wavelengths": 2.26, "electronic_permittivity": 5.13, "refractive_index_at_589_nm": 2.46, "refractive_index_at_589_nm_by_polarisation": {"across c": 2.49, "along c": 2.39}, "birefringence_at_long_wavelengths": 0.056, "birefringence_at_589_nm": 0.097, "abbe_number": 8.0, "onset_of_direct_absorption_at_1_per_μm_eV": 3.19, "onset_above_band_gap_eV": 0.06, "onset_of_direct_absorption_at_10_per_μm_eV": 3.26, "direct_absorption_at_589_nm_per_μm": 0, "efficiency_of_an_ideal_solar_cell_0.5_μm_thick_by_direct_absorption_percent": 2.9}, "ground_state": {"method": "r²SCAN+rVV10", "program": "dft", "energy_above_hull_meV_per_atom": 63, "magnetic_order": "none"}, "notes_on_the_results": {"notes": ["Every transition is moved up by 0.40 eV, which makes the least direct gap 3.16 eV, as in HSE06. The band gap in HSE06 is 3.13 eV, and without phonons nothing is absorbed between the two.", "The transition across r²SCAN+rVV10's least direct gap, at A, is weak: its Kane energy 2|p|²/m is 0.47 eV, as a mean over polarisations (0.00 across c and 1.4 along c). The first transition at that point whose mean Kane energy is 1 eV or more lies 0.14 eV higher. But absorption is strong just above that gap, so the transition across the least direct gap doesn't describe the edge.", "The polarisations' onsets lie close together: their spread, from where one reaches 1 per μm to where all do, is 0.02 eV.", "Up to 10 eV, the mean ε₂, smoothed by 0.1 eV, has peaks of 12 at 4.4 eV and 3.7 at 9.3 eV.", "Sunlight (AM1.5G) offers 1.2 mA/cm² above the band gap of 3.13 eV, of which a film 500 nm thick on a mirror, with no reflection at its front, absorbs 1.1. With only the radiative loss of a perfect absorber with that gap, a film's efficiency would be 2.9%.", "Spin–orbit coupling, which is left out, narrows the least direct gap by 0.96 eV, and may move the onsets by as much. The Abbe number would be lower, with the edge so near to blue light. A solar cell's efficiency could be far from this one."]}, "run_times": {"this_property": ["HSE06 single point with band energies (9 atoms, 3×3×3 k-mesh, bands at 5 k-points): 68 s on 16 vCPUs (Intel Xeon).", "r²SCAN+rVV10 single point with independent-particle optics (9 atoms, 4×4×4 k-mesh, 142 bands, k·p interpolation between the k-points): 30 s on 4 vCPUs (AMD EPYC).", "r²SCAN+rVV10 single point with independent-particle optics (9 atoms, 4×4×4 k-mesh, 1 k-point for the optics, 27 empty bands): 19 s on 4 vCPUs (AMD EPYC).", "Together these used 21 vCPU-minutes."]}}